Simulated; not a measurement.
{"material": "Fm-3m Al(111) on Pm-3n Nb₃Te(111)", "family": "joints between two conductors", "design": {"substrate": "Nb3Te", "film": "Al", "fit": 1}, "method": "One abrupt interface between two stoichiometric slabs in vacuum, at 0 K, with the film strained to the substrate. Indices are on the axes of each space group's standard setting. Each crystal was relaxed beforehand in r²SCAN+rVV10 in VASP. The learned potential PET-MAD ranked its faces and endings, and with D3 chose the arrangement, and but for magnetic metals and some other magnets set the film's thinning and inner displacements and each slab's far face, which DFT holds as they are. r²SCAN+rVV10 in our DFT code (PAW, 480 eV, dipole correction) relaxed up to 6 Å on each side of the interface, and the same atoms of each slab alone, for up to three pairs of endings. The values are those of the pair with the highest work of separation less the cost of its two cuts, which is the potential's less what the bare slabs gain in DFT.", "check_against_measurements": {"summary": "The works were compared with published values for 30 pairs. The 6 pairs of solid elements, whose values rest on estimated surface energies, were 0.27 J/m² off (root mean square), but the 24 of a metal on a carbide, nitride or boride, mostly measured as liquid drops and then raised by 28% (the median by which the solid metals' calculated surface energies exceed their liquids' measured surface tensions), were 1.3 J/m² too high on average, and their differences hardly beat predicting none (1.15 against 1.26 J/m²). The work functions of 41 faces, nearly all of elements, were 0.31 eV off, and 0.11 eV too low on average. Works between other compounds, and the distance, are unchecked. About a fifth of the library was added after this comparison: most of its magnets, ordered alloys and semimetals, every crystal of over 24 atoms, and those with Pr, Nd or a noble gas.", "properties": {"work of separation": {"bar": "missed, with an error in a change of 1.18 J/m², against a bar of 0.45 and 1.44 for predicting no change", "least_change_taken_as_resolved": "1.45 J/m²"}, "contact potential": {"bar": "missed, with an error in a change of 0.41 eV, against a bar of 0.30 and 0.82 for predicting no change", "least_change_taken_as_resolved": "0.45 eV"}}}, "warnings": ["Nothing tests how far the two crystals would react in time, or whether this interface could be grown. Other faces, endings or oxygen contents can give very different values."], "substrate": {"formula": "Nb3Te", "space_group": "Pm-3n", "lattice_lengths_A": [5.254, 5.254, 5.254], "face": "(111)", "cells_in_the_ending": 1, "outer_planes_before_relaxing": "Nb₃, Te at 0.8 Å, Nb₃ at 1.5 Å, Te at 2.3 Å", "on_the_relaxed_bare_face": "each element's outermost atom lies at a depth of 0.0 Å for Nb and 0.5 Å for Te", "bare_work_function_eV": 3.64}, "film": {"formula": "Al", "space_group": "Fm-3m", "lattice_lengths_A": [3.978, 3.978, 3.978], "face": "(111)", "cells_in_the_ending": 1, "outer_planes_before_relaxing": "Al, Al at 2.3 Å", "note": "The lattice lengths are the unstrained crystal's, and the bare levels the strained film's.", "bare_work_function_eV": 4.11}, "fit": "7 cells of Al(111) on 1 of Nb₃Te(111), with [3-1-2] along [10-1], in 47.8 Å² and 74 atoms; the film is strained by −0.2% and −0.2% in the plane and +0.3% along its normal", "values": {"work_of_separation_J_per_m2": 3.21, "shortest_distance_across_A": 2.71, "contact_potential_eV": 0.47}, "standard_errors": {}, "definitions": {"work_of_separation_J_per_m2": "The energy to part the interface into two relaxed slabs, with the film still strained.", "shortest_distance_across_A": "The shortest distance between an atom of the substrate and one of the film.", "contact_potential_eV": "The film's work function less the substrate's, on the bare faces that join."}, "search": ["the learned potential PET-MAD, with D3's dispersion, relaxed 64 placings of 2 pairs of endings, and has a work of separation of 3.63 J/m² for this one", "Nb₃Te ends, before relaxing and in one cell of its face, in Nb₃, Te at 0.8 Å, Nb₃ at 1.5 Å, Te at 2.3 Å"], "other_endings": ["in the same DFT with Nb₃Te ending in Te, Nb₃ at 0.8 Å, Te at 1.5 Å, Nb₃ at 2.3 Å, which ranks 1.31 J/m² behind: contact potential +0.23 eV and work of separation 1.92 J/m², with a bare work function of 3.88 eV for Nb₃Te and Al–Nb nearest across (its joined cell's furthest atom, of Te, moved 0.33 Å)"], "bonding": "shortest distance across 2.71 Å (Al–Nb, the film's atom first); contacts within 1.17 times their covalent radii and 0.7 Å of both atoms' shortest: Al–Nb 37.7 per nm² at 2.71–3.14 Å", "structure": {"cell_A": [[7.43, 0.0, 0.0], [-3.715, 6.434, 0.0], [0.0, 0.0, 38.4]], "symbols": "Te Nb Nb Nb Te Nb Nb Nb Te Nb Nb Nb Te Nb Nb Nb Te Nb Nb Nb Te Nb Nb Nb Te Nb Nb Nb Te Nb Nb Nb Al Al Al Al Al Al Al Al Al Al Al Al Al Al Al Al Al Al Al Al Al Al Al Al Al Al Al Al Al Al Al Al Al Al Al Al Al Al Al Al Al Al", "substrate_atoms": 32, "positions_from_the_learned_potential_A": [[-0.0, 4.29, 6.63], [2.94, 4.94, 7.54], [1.69, 0.08, 7.54], [6.52, 1.43, 7.54], [3.72, 2.15, 8.01], [1.03, 5.89, 8.92], [-1.9, 4.38, 8.93], [0.88, 2.61, 8.93], [0.0, 0.0, 9.82], [2.79, 0.56, 10.39], [5.56, 2.14, 10.39], [2.8, 3.74, 10.39], [0.0, 4.29, 11.17], [0.94, 1.62, 11.94], [5.56, 0.0, 11.94], [4.65, 4.81, 11.95], [3.71, 2.14, 12.69], [-0.93, 2.68, 13.45], [1.86, 4.29, 13.45], [-0.93, 5.9, 13.45], [7.43, 0.0, 14.2], [4.64, 3.77, 14.96], [1.85, 2.13, 14.96], [4.66, 0.53, 14.96], [0.0, 4.29, 15.7], [2.75, 4.89, 16.47], [-1.9, 6.36, 16.47], [-0.85, 1.61, 16.47], [3.71, 2.14, 17.16], [0.73, 5.94, 18.02], [-1.8, 4.09, 18.01], [1.06, 2.83, 18.02], [-0.52, 5.83, 31.77], [1.06, 5.53, 29.45], [4.24, 0.62, 27.15], [-0.53, 5.83, 24.85], [1.09, 5.5, 22.58], [4.22, 0.6, 20.48], [4.25, 4.91, 31.77], [-1.59, 4.61, 29.45], [-2.13, 6.14, 27.15], [4.24, 4.91, 24.85], [-1.6, 4.64, 22.58], [1.7, 0.13, 19.24], [-1.05, 3.07, 31.77], [0.53, 2.77, 29.45], [-0.0, 4.3, 27.15], [-1.06, 3.07, 24.85], [0.49, 2.74, 22.58], [-0.0, 4.29, 20.2], [1.6, 3.99, 31.77], [3.19, 3.69, 29.45], [2.65, 5.22, 27.15], [1.59, 3.99, 24.85], [3.2, 3.8, 22.58], [2.99, 4.89, 19.24], [3.72, 2.15, 31.77], [5.31, 1.85, 29.45], [4.77, 3.38, 27.15], [3.71, 2.15, 24.85], [5.39, 1.76, 22.58], [4.8, 3.35, 20.48], [5.84, 0.31, 31.77], [0.0, 0.01, 29.45], [-0.53, 1.54, 27.15], [5.83, 0.32, 24.85], [7.42, 0.01, 21.68], [6.46, 1.39, 19.23], [1.07, 1.23, 31.77], [2.66, 0.93, 29.45], [2.12, 2.46, 27.15], [1.06, 1.24, 24.85], [2.54, 0.89, 22.58], [2.12, 2.48, 20.48]], "relaxed_positions_A": [[-0.0, 4.29, 6.63], [2.94, 4.94, 7.54], [1.69, 0.08, 7.54], [6.52, 1.43, 7.54], [3.72, 2.15, 8.01], [1.03, 5.89, 8.92], [-1.9, 4.38, 8.93], [0.88, 2.61, 8.93], [0.0, 0.0, 9.82], [2.79, 0.56, 10.39], [5.56, 2.14, 10.39], [2.8, 3.74, 10.39], [0.0, 4.29, 11.17], [0.94, 1.62, 11.94], [5.56, 0.0, 11.94], [4.65, 4.81, 11.95], [3.71, 2.14, 12.69], [-0.93, 2.69, 13.45], [1.85, 4.29, 13.45], [-0.93, 5.89, 13.45], [7.43, 0.0, 14.21], [4.64, 3.77, 14.97], [1.85, 2.13, 14.97], [4.66, 0.54, 14.97], [-0.0, 4.29, 15.73], [2.77, 4.9, 16.5], [-1.91, 6.39, 16.5], [-0.86, 1.59, 16.5], [3.71, 2.15, 17.19], [0.78, 5.98, 18.01], [-1.85, 4.12, 18.01], [1.07, 2.78, 18.01], [-0.52, 5.81, 31.85], [1.07, 5.51, 29.53], [4.25, 0.61, 27.23], [-0.53, 5.82, 24.92], [1.09, 5.49, 22.6], [4.22, 0.59, 20.49], [4.26, 4.89, 31.85], [-1.58, 4.59, 29.53], [-2.12, 6.12, 27.23], [4.25, 4.9, 24.92], [-1.58, 4.62, 22.6], [1.69, 0.14, 19.28], [-1.05, 3.06, 31.85], [0.54, 2.75, 29.53], [0.0, 4.28, 27.23], [-1.06, 3.06, 24.92], [0.5, 2.74, 22.6], [-0.0, 4.29, 20.18], [1.6, 3.98, 31.85], [3.19, 3.67, 29.53], [2.66, 5.2, 27.23], [1.59, 3.98, 24.92], [3.21, 3.76, 22.63], [2.99, 4.91, 19.28], [3.73, 2.14, 31.85], [5.31, 1.84, 29.53], [4.78, 3.37, 27.23], [3.72, 2.14, 24.92], [5.38, 1.77, 22.63], [4.8, 3.37, 20.49], [5.85, 0.3, 31.85], [0.01, -0.0, 29.53], [-0.53, 1.53, 27.23], [5.84, 0.3, 24.92], [7.43, -0.01, 21.78], [6.47, 1.4, 19.28], [1.07, 1.22, 31.85], [2.66, 0.92, 29.53], [2.12, 2.45, 27.23], [1.06, 1.22, 24.92], [2.56, 0.89, 22.63], [2.12, 2.49, 20.49]], "largest_force_eV_per_A": 0.023}, "run_times": ["structure search with the learned potential PET-MAD and D3 (74 atoms): 135 s on 16 vCPUs (Intel Xeon).", "r²SCAN+rVV10 relaxation of a slab in our DFT code, 5 runs (32 to 74 atoms): 50 to 194 s each on 16 vCPUs (AMD EPYC).", "r²SCAN+rVV10 single point of a slab in our DFT code, 5 runs (32 to 74 atoms): 31 to 123 s each on 16 vCPUs (AMD EPYC)."]}